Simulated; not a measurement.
{"formula": "Cs3TbF6", "space_group": "Fm-3m", "property": "Bader charges", "method": {"name": "r²SCAN, with Bader's analysis of the density", "program": "our DFT code", "known_error": "In our tests on ten compounds of lanthanides with 4f in the core, our DFT code's charge on the lanthanide was 0.03 to 0.08 e higher than VASP's, and no other element's differed by more."}, "notes": ["A Bader charge is not an oxidation state: in a salt it's usually smaller, and in an alloy it also counts how the atoms share the space.", "Our own script averages the atoms' charges, and gives any maximum of the density on a bond between two like atoms of a non-metal or metalloid to those atoms.", "The remaining notes are on the crystal's structure and ground state.", "A real form can lie above another if it is made at high pressure or temperature. DFT can also misrank two forms, as r²SCAN puts rutile above anatase, and hcp Co above bcc.", "Tb is calculated as trivalent, with its 4f electrons held in the core, so their moment and levels are left out. Its PAW file is pslibrary's, regenerated with an added f projector that was set by agreement with VASP.", "Tb's filled 4f level can really lie above the anions' bands, and narrow the gap greatly.", "The gap in r²SCAN is usually too narrow, unless a real 4f level lies inside it."], "structure": {"cell": {"a": 9.96}, "sites": [["Cs", "4a", 0, 0, 0], ["Cs", "8c", 0.25, 0.25, 0.25], ["Tb", "4b", 0.5, 0.5, 0.5], ["F", "24e", 0.2812, 0, 0]], "relaxed_in": "r²SCAN", "starting_structure": "a calculated one from the Materials Project"}, "values": {"mean_charges_e": {"Cs": 0.92, "Tb": 2.33, "F": -0.85}, "mean_basin_volumes_Å3": {"Cs": 38.5, "Tb": 13.7, "F": 19.3}}, "ground_state": {"method": "r²SCAN", "program": "our DFT code", "energy_above_hull_meV_per_atom": 38, "magnetic_order_without_4f_moments": "none"}, "notes_on_the_results": {"notes": ["The remaining notes are on the crystal's structure and ground state.", "The crystal lies 38 meV per atom above another structure of this formula, one from OQMD in space group P2_1/c."]}, "run_times": {"this_property": ["Our DFT code, r²SCAN single point with Bader charges (10 atoms, 6×6×6 k-mesh): 12 s on 4 vCPUs (AMD EPYC)."]}}